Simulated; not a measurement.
{"material": "amorphous Al₂Si₂O₇ on monolayer WS₂", "family": "amorphous insulators on monolayer channels", "design": {"channel": "WS2", "host": "Al", "guest": "Si", "share": 0.5, "nitrogen": 0}, "what": "one cell of amorphous Al₂Si₂O₇", "formula": "Al22O77Si22", "method": "Quenched from the melt with the learned potential PET-MAD, which also gave the vibrations, and relaxed with its cell in r²SCAN (our DFT code). The gap with vibrations is from one snapshot, so its difference from the gap at rest is noisy. A gap is at Γ. It passes over one filled level for every 20 anions, and up to as many empty ones that are spread over fewer than ten atoms. The optical permittivity is from r²SCAN in VASP.", "check_against_measurements": {"summary": "This method failed its check, against 20 barriers for holes by photoemission on MoS₂ and WS₂ of one or more layers. A change of insulator was 1.31 eV off (root mean square), where 0.5 was allowed and predicting no change gives 1.28. The values were 1.0 eV off, and the worst, one each of TiO₂ and ZnO, 2.5 eV. Three changes of channel on silica were 0.95 eV off, against 0.57. Six conduction edges by internal photoemission were from 0.4 eV too low to 1.4 eV too high. These figures are from before hydrogen was tethered to the anions in the melt. The channel's gap, which the barrier for electrons subtracts, is unchecked, as are the density, the permittivity and the bonds.", "properties": {}}, "caveats": ["By our own rule, a cell is partly crystallised if its cations' strongest Bragg peak is over half a perfect crystal's. Glassy ones have 0.15 to 0.4 of it, and some lie between.", "The hybrid's gaps of these glasses can miss those of real films by about 2 eV either way. Silica's is 9.9 eV against a measured 8.9 (Afanas'ev and Stesmans, 2000)."], "quench_ps": 13.8, "partly_crystallised": false, "density_g_cm3": 2.332, "optical_permittivity_zz": 2.25, "gap_ev": {"r2scan": 4.85, "hse06": 5.946, "dielectric_dependent_pbe0": 8.693, "dielectric_dependent_pbe0_with_vibrations": 8.47}, "cations": {"Al": {"anions_around": 4.136, "median_bond_angstrom": 1.778}, "Si": {"anions_around": 4.0, "median_bond_angstrom": 1.62}}, "largest_force_left_ev_angstrom": 0.039, "structure_from_learned_potential": {"lattice_angstrom": [[12.007, 0.0, 0.0], [0.0, 12.007, 0.0], [0.0, 0.0, 12.007]], "sites_fractional": [["O", 0.3519, 0.7376, 0.2564], ["Al", 0.6204, 0.1988, 0.1169], ["O", 0.4054, 0.002, 0.9316], ["O", 0.7373, 0.7104, 0.1248], ["Al", 0.6324, 0.7918, 0.1732], ["O", 0.1234, 0.3464, 0.4584], ["Al", 0.0072, 0.9549, 0.9439], ["O", 0.4087, 0.5451, 0.3844], ["O", 0.2623, 0.8307, 0.6136], ["Al", 0.565, 0.5103, 0.7382], ["O", 0.6922, 0.861, 0.4819], ["O", 0.8044, 0.5637, 0.4663], ["O", 0.8241, 0.411, 0.3096], ["O", 0.2006, 0.6305, 0.3799], ["O", 0.5411, 0.3013, 0.0332], ["O", 0.1608, 0.0304, 0.6274], ["O", 0.3586, 0.604, 0.0829], ["O", 0.9169, 0.223, 0.0822], ["Si", 0.8633, 0.2586, 0.5544], ["Si", 0.1495, 0.8989, 0.6007], ["O", 0.2765, 0.2041, 0.5465], ["O", 0.8159, 0.6355, 0.9394], ["O", 0.2792, 0.4311, 0.5585], ["O", 0.5555, 0.2781, 0.6417], ["O", 0.7447, 0.69, 0.6263], ["Al", 0.0513, 0.4389, 0.5463], ["Si", 0.8515, 0.1227, 0.0187], ["O", 0.162, 0.2296, 0.725], ["Al", 0.7705, 0.8742, 0.3599], ["Al", 0.2102, 0.2842, 0.0047], ["O", 0.0095, 0.3719, 0.2001], ["Si", 0.5746, 0.2734, 0.7723], ["O", 0.7425, 0.2874, 0.4935], ["Al", 0.9496, 0.8845, 0.4705], ["Si", 0.019, 0.2395, 0.1673], ["O", 0.8871, 0.7715, 0.3972], ["O", 0.5346, 0.1169, 0.1925], ["Si", 0.3371, 0.4782, 0.1301], ["O", 0.5656, 0.7323, 0.2888], ["Si", 0.1676, 0.3539, 0.7761], ["O", 0.3327, 0.0944, 0.7373], ["O", 0.8622, 0.5246, 0.1196], ["O", 0.9362, 0.9609, 0.8154], ["Si", 0.3229, 0.498, 0.665], ["O", 0.2641, 0.6181, 0.6767], ["Si", 0.9388, 0.8638, 0.7299], ["O", 0.8871, 0.7527, 0.791], ["Al", 0.1921, 0.8449, 0.9364], ["O", 0.0214, 0.5771, 0.5181], ["Al", 0.5536, 0.9845, 0.2286], ["Si", 0.3071, 0.7442, 0.7094], ["O", 0.3989, 0.7486, 0.4468], ["O", 0.4958, 0.1878, 0.8422], ["O", 0.0613, 0.8379, 0.6853], ["O", 0.4535, 0.5146, 0.6538], ["Si", 0.727, 0.825, 0.6038], ["Al", 0.5554, 0.7689, 0.7834], ["O", 0.6588, 0.3182, 0.1994], ["O", 0.3278, 0.3891, 0.0259], ["O", 0.7774, 0.1712, 0.312], ["O", 0.5268, 0.8831, 0.1191], ["O", 0.0888, 0.8914, 0.481], ["O", 0.3408, 0.3219, 0.3787], ["Al", 0.5851, 0.4133, 0.1197], ["Si", 0.8321, 0.2444, 0.8012], ["O", 0.2294, 0.4747, 0.2067], ["O", 0.3218, 0.2112, 0.9322], ["O", 0.4556, 0.4399, 0.1947], ["Si", 0.8936, 0.1222, 0.3535], ["O", 0.1491, 0.9815, 0.9381], ["O", 0.9204, 0.377, 0.5678], ["Al", 0.4461, 0.8788, 0.9959], ["Si", 0.7622, 0.5955, 0.0617], ["Al", 0.7753, 0.6535, 0.7933], ["O", 0.2568, 0.779, 0.8282], ["O", 0.8439, 0.1999, 0.6736], ["O", 0.6984, 0.266, 0.8147], ["O", 0.0434, 0.801, 0.9586], ["O", 0.1646, 0.6847, 0.1574], ["O", 0.6563, 0.8535, 0.7121], ["O", 0.9968, 0.1524, 0.2713], ["Al", 0.9635, 0.4731, 0.7823], ["Si", 0.3301, 0.6493, 0.3848], ["O", 0.5243, 0.3928, 0.8286], ["Al", 0.4469, 0.4121, 0.3471], ["Si", 0.7756, 0.5583, 0.5932], ["O", 0.0829, 0.4308, 0.6995], ["O", 0.9157, 0.0071, 0.0418], ["O", 0.8637, 0.8767, 0.6097], ["Si", 0.2919, 0.7127, 0.1319], ["O", 0.02, 0.5697, 0.8693], ["O", 0.6651, 0.4774, 0.6205], ["O", 0.6287, 0.6292, 0.7953], ["O", 0.6513, 0.5207, 0.0536], ["O", 0.8786, 0.9823, 0.3806], ["O", 0.9894, 0.5642, 0.2899], ["O", 0.4398, 0.746, 0.7054], ["O", 0.2914, 0.4128, 0.7701], ["Al", 0.9299, 0.624, 0.4198], ["Al", 0.1384, 0.5793, 0.2579], ["Al", 0.9633, 0.6897, 0.9114], ["Si", 0.3814, 0.1086, 0.8603], ["O", 0.8455, 0.5439, 0.7124], ["O", 0.3069, 0.8172, 0.0445], ["O", 0.9257, 0.168, 0.4768], ["O", 0.1312, 0.3469, 0.9032], ["O", 0.6904, 0.911, 0.2465], ["O", 0.8657, 0.1498, 0.8868], ["O", 0.1409, 0.226, 0.1133], ["Al", 0.7217, 0.3091, 0.334], ["Al", 0.6212, 0.3553, 0.5395], ["O", 0.7221, 0.1262, 0.0493], ["O", 0.5307, 0.7988, 0.918], ["Al", 0.4341, 0.3183, 0.9374], ["Si", 0.4602, 0.7992, 0.3364], ["Si", 0.9134, 0.461, 0.2275], ["Si", 0.2333, 0.139, 0.6556], ["O", 0.4679, 0.9303, 0.3331], ["Si", 0.2538, 0.3218, 0.4792], ["O", 0.5794, 0.3717, 0.4005], ["O", 0.8955, 0.3569, 0.826]]}, "structure_after_r2scan": {"lattice_angstrom": [[11.923, 0.035, 0.133], [0.035, 11.99, 0.444], [0.133, 0.444, 12.191]], "sites_fractional": [["O", 0.3484, 0.732, 0.25], ["Al", 0.6269, 0.1977, 0.1258], ["O", 0.4078, 0.0035, 0.9415], ["O", 0.7329, 0.7123, 0.1195], ["Al", 0.6351, 0.7901, 0.1812], ["O", 0.1229, 0.3562, 0.4706], ["Al", 0.0033, 0.9482, 0.9363], ["O", 0.4123, 0.5405, 0.3636], ["O", 0.2692, 0.8396, 0.6154], ["Al", 0.5656, 0.5149, 0.7325], ["O", 0.6952, 0.866, 0.483], ["O", 0.8027, 0.5702, 0.4643], ["O", 0.8146, 0.4144, 0.3125], ["O", 0.1945, 0.6094, 0.369], ["O", 0.5496, 0.3008, 0.0338], ["O", 0.1696, 0.0396, 0.6264], ["O", 0.3605, 0.602, 0.0835], ["O", 0.9288, 0.2165, 0.0757], ["Si", 0.8633, 0.262, 0.5562], ["Si", 0.1562, 0.9102, 0.6009], ["O", 0.284, 0.2241, 0.5667], ["O", 0.8106, 0.6391, 0.9354], ["O", 0.2846, 0.4511, 0.5468], ["O", 0.5491, 0.284, 0.6437], ["O", 0.7526, 0.689, 0.6237], ["Al", 0.0466, 0.4468, 0.5501], ["Si", 0.859, 0.1171, 0.0238], ["O", 0.1509, 0.2262, 0.7348], ["Al", 0.7745, 0.8832, 0.3616], ["Al", 0.213, 0.2911, 0.0057], ["O", 0.9989, 0.3735, 0.1951], ["Si", 0.5736, 0.2767, 0.7708], ["O", 0.7402, 0.2884, 0.5004], ["Al", 0.9571, 0.8858, 0.4691], ["Si", 0.019, 0.2432, 0.1662], ["O", 0.8939, 0.7797, 0.3948], ["O", 0.532, 0.1147, 0.1952], ["Si", 0.3358, 0.4725, 0.1258], ["O", 0.5628, 0.726, 0.2948], ["Si", 0.1648, 0.3511, 0.7745], ["O", 0.33, 0.1004, 0.7516], ["O", 0.8588, 0.5312, 0.1191], ["O", 0.9262, 0.955, 0.813], ["Si", 0.3243, 0.5026, 0.6575], ["O", 0.2655, 0.6212, 0.6778], ["Si", 0.9398, 0.8655, 0.727], ["O", 0.8935, 0.7462, 0.7823], ["Al", 0.1915, 0.8387, 0.9303], ["O", 0.0172, 0.5863, 0.5171], ["Al", 0.5487, 0.9786, 0.2264], ["Si", 0.3091, 0.7445, 0.7102], ["O", 0.3815, 0.7311, 0.4407], ["O", 0.4964, 0.1908, 0.8491], ["O", 0.0668, 0.8486, 0.6884], ["O", 0.4562, 0.5195, 0.6477], ["Si", 0.7327, 0.8251, 0.6027], ["Al", 0.5569, 0.7666, 0.7869], ["O", 0.6563, 0.3158, 0.2038], ["O", 0.3322, 0.3921, 0.0208], ["O", 0.7723, 0.174, 0.3244], ["O", 0.5296, 0.881, 0.1197], ["O", 0.0951, 0.9057, 0.4843], ["O", 0.3359, 0.3243, 0.3819], ["Al", 0.5841, 0.41, 0.1175], ["Si", 0.8337, 0.2397, 0.8008], ["O", 0.2231, 0.4638, 0.1974], ["O", 0.3232, 0.213, 0.941], ["O", 0.4521, 0.4278, 0.19], ["Si", 0.8923, 0.1294, 0.3618], ["O", 0.1463, 0.975, 0.9235], ["O", 0.9142, 0.3838, 0.5653], ["Al", 0.451, 0.8754, 0.9983], ["Si", 0.7568, 0.6006, 0.0591], ["Al", 0.777, 0.6514, 0.7873], ["O", 0.2553, 0.7711, 0.8274], ["O", 0.8542, 0.1987, 0.6776], ["O", 0.6992, 0.2656, 0.8061], ["O", 0.0407, 0.7928, 0.953], ["O", 0.1628, 0.6796, 0.1523], ["O", 0.6642, 0.8473, 0.7124], ["O", 0.9943, 0.1579, 0.2749], ["Al", 0.9636, 0.47, 0.7892], ["Si", 0.3231, 0.6352, 0.3738], ["O", 0.5254, 0.3942, 0.8261], ["Al", 0.4476, 0.4062, 0.3415], ["Si", 0.783, 0.5571, 0.5929], ["O", 0.0791, 0.433, 0.6992], ["O", 0.9223, 0.9984, 0.0419], ["O", 0.8691, 0.8778, 0.6058], ["Si", 0.2916, 0.7086, 0.1287], ["O", 0.0155, 0.5616, 0.8742], ["O", 0.6688, 0.4782, 0.6211], ["O", 0.629, 0.626, 0.7935], ["O", 0.6472, 0.5246, 0.054], ["O", 0.8806, 0.9889, 0.3857], ["O", 0.984, 0.5608, 0.2885], ["O", 0.4432, 0.7451, 0.7095], ["O", 0.2905, 0.4047, 0.7556], ["Al", 0.9295, 0.6289, 0.4134], ["Al", 0.134, 0.5668, 0.2502], ["Al", 0.9622, 0.684, 0.9076], ["Si", 0.38, 0.1127, 0.8701], ["O", 0.8475, 0.5398, 0.7141], ["O", 0.3077, 0.8144, 0.038], ["O", 0.9259, 0.1753, 0.4788], ["O", 0.1324, 0.3488, 0.9017], ["O", 0.6898, 0.9075, 0.2494], ["O", 0.8608, 0.1421, 0.8911], ["O", 0.1456, 0.2347, 0.1201], ["Al", 0.7143, 0.3095, 0.3396], ["Al", 0.621, 0.3623, 0.5407], ["O", 0.7321, 0.1236, 0.0681], ["O", 0.5314, 0.7987, 0.917], ["Al", 0.4413, 0.3155, 0.9411], ["Si", 0.4521, 0.7888, 0.335], ["Si", 0.9062, 0.4637, 0.2284], ["Si", 0.2328, 0.1458, 0.6674], ["O", 0.4586, 0.92, 0.329], ["Si", 0.255, 0.3353, 0.4863], ["O", 0.5785, 0.3703, 0.402], ["O", 0.8979, 0.3484, 0.8282]]}, "run_times": ["r²SCAN and HSE06 on the channel in our DFT code, 2 runs (3 to 12 atoms): 22 to 28 s each on 16 vCPUs (AMD EPYC, Intel Xeon).", "melt, quench and vibrations of the glass with PET-MAD, 6 runs (121 atoms): 1,973 to 2,787 s each on 4 vCPUs (AMD EPYC).", "r²SCAN relaxation of the glass in our DFT code, 6 runs (121 atoms): 88 to 274 s each on 16 vCPUs (AMD EPYC).", "levels of the glass in our DFT code, once with HSE06 and twice with dielectric-dependent PBE0, 6 runs (121 atoms): 221 to 248 s each on 16 vCPUs (AMD EPYC).", "melt and quench of the film with PET-MAD, 16 runs (144 atoms): 880 to 1,830 s each on 4 vCPUs (AMD EPYC, Intel Xeon).", "relaxation of the sheet on the film with PET-MAD and D3, 16 runs (180 atoms): 445 to 787 s each on 4 vCPUs (AMD EPYC).", "r²SCAN+rVV10 relaxation of the stack in our DFT code, 16 runs (180 atoms): 59 to 213 s each on 16 vCPUs (AMD EPYC, Intel Xeon)."]}